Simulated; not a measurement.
{"formula": "K2B2Se7", "space_group": "C2/c", "property": "relaxed structure and formation energy", "method": {"name": "r²SCAN+rVV10", "program": "dft"}, "notes": ["A learned potential took the relaxation's first steps, and DFT finished it. No distortion of lower symmetry was looked for, except any that an order of spins or orbitals brings, so the crystal may be unstable against one.", "The hull is built from a list of measured and predicted phases of these elements, in the same method. Most of those were relaxed by a learned potential and then loosely by DFT, which in a few left the potential's cell as it was.", "A label such as Se1 counts that element's sites, in the structure's order.", "The formation energy is relative to bcc K, α-rhombohedral B and trigonal Se.", "Our list of phases has no other structure of this formula, so none was compared.", "The gap in r²SCAN+rVV10 is typically 20 to 30% too narrow, by our tests."], "structure": {"cell": {"a": 15.481, "b": 7.004, "c": 12.122, "beta": 120.4}, "sites": [["K", "8f", 0.1026, 0.2237, 0.0215], ["B", "8f", 0.1167, 0.2743, 0.348], ["Se", "4e", 0, 0.4643, 0.25], ["Se", "8f", 0.0828, 0.0069, 0.2677], ["Se", "8f", 0.1288, 0.3, 0.5231], ["Se", "8f", 0.2303, 0.3874, 0.3302]], "relaxed_in": "r²SCAN+rVV10", "before_relaxation": {"source": "a measured one from the Crystallography Open Database", "space_group": "C2/c", "cell": {"a": 15.446, "b": 7.054, "c": 12.092, "beta": 120.4}, "sites": [["K", "8f", 0.1032, 0.2269, 0.0218], ["B", "8f", 0.1156, 0.2767, 0.3481], ["Se", "4e", 0, 0.4645, 0.25], ["Se", "8f", 0.0829, 0.0109, 0.2688], ["Se", "8f", 0.13, 0.2997, 0.5254], ["Se", "8f", 0.2308, 0.3887, 0.3319]]}}, "values": {"formation_energy_eV_per_atom": -0.607, "energy_above_hull_meV_per_atom": 0, "cohesive_energy_eV_per_atom": 3.64, "band_gap_eV": 2.0, "gap_is_direct": false, "least_direct_gap_eV": 2.14, "density_g_per_cm3": 3.82, "volume_Å3_per_atom": 25.76, "magnetic_order": "none", "dimensions_of_bonding": 3, "is_polar": false, "nearest_neighbours_Å": {"B–Se": 2.04, "K–Se": 3.28}, "neighbours": {"K": "9 Se at 3.28 to 3.69 Å [1 more Se at 4.18 Å]", "B": "4 Se (2 at 2.04, 1 at 2.05 and 1 at 2.07 Å)", "Se1": "2 B at 2.07 Å (100° apart) and 2 K at 3.58 Å", "Se2": "1 B at 2.05 Å, 1 Se at 2.38 Å (B–Se–Se 95°) and 3 K (1 at 3.35, 1 at 3.50 and 1 at 3.60 Å)", "Se3": "1 B at 2.04 Å, 1 Se at 2.39 Å (B–Se–Se 107°) and 3 K (1 at 3.36, 1 at 3.38 and 1 at 3.69 Å)", "Se4": "1 B at 2.04 Å, 1 Se at 2.39 Å (B–Se–Se 103°) and 2 K at 3.28 and 3.43 Å"}, "shortest_distances_of_other_pairs_Å": {"K–B": 3.87}, "lowest_mixture_of_other_formulas": [{"formula": "KBSe3", "space_group": "P2_1/c", "share_of_atoms": 0.909, "formation_energy_eV_per_atom": -0.64, "structure_is_by_analogy": true}, {"formula": "Se", "share_of_atoms": 0.091}], "energy_above_that_mixture_meV_per_atom": -26}, "measured": ["Measured at an unlisted temperature: a = 15.446 Å, b = 7.054 Å, c = 12.092 Å and β = 120.40° (Hammerschmidt et al., Zeitschrift für anorganische und allgemeine Chemie, 1994; COD 1510734). The relaxed volume is 0.2% smaller. In the measured cell, the relaxed fractional coordinates put every atom within 0.04 Å of its measured place.", "Measured: volume 25.83 Å³/atom (diffraction)."], "notes_on_the_results": {"notes": ["Through its 4 Se, B shares a corner with 1 B (B–Se–B 100°). That count leaves out K.", "The relaxed crystal is itself among the listed phases, one from the Materials Project, and the Materials Project or the COD lists a sample in its space group.", "No moments survive from a start with parallel spins.", "The band gap is indirect, from Γ to a point near k = (0, 0.6, 0). The least direct gap lies at Γ. Here k is in the reciprocal axes of the conventional cell."], "on_the_method": {"known_error": "On compounds with a large volume per atom in our tests, it missed measured formation enthalpies by 0.06 eV per atom and volumes by 1.7% on average. Its competing phases and elements may have used any of our builds. Put on one zero, their energies agreed within 0.13 meV per atom in nine of ten, but about one magnetic run in fifty ended in another state."}}, "run_times": {"relaxation_and_ground_state": ["r²SCAN+rVV10 single point, 2 runs (22 atoms): 12 s (24 k-points, spin-polarised) and 17 s (72 k-points) on 16 vCPUs (AMD EPYC).", "r²SCAN+rVV10 relaxation (22 atoms, 24 k-points, 7 steps): 15 s on 16 vCPUs (AMD EPYC).", "r²SCAN+rVV10 single point with band energies, 2 runs (22 atoms, 24 k-points): 18 s (bands at 42 k-points) and 20 s (bands at 53 k-points) on 16 vCPUs (AMD EPYC).", "Together these used 22 vCPU-minutes."]}}